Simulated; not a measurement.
{"formula": "BaCa2Mg3", "space_group": "P4/mmm", "property": "optical response and colour of a metal", "method": {"name": "r²SCAN", "program": "dft", "known_error": "In our tests on 21 metals, its reflectance near 633 nm missed the measured one by 4 percentage points in the median, but by 19 to 28 in copper, TiN and AuAl₂, and in an earlier test by 38 in VN."}, "notes": ["The spectrum is that of independent particles, without local fields or spin–orbit coupling. The free electrons' damping isn't calculated, but taken as 0.1 eV. The transitions between bands are smeared by 0.1 eV, and their lifetimes, which would smooth peaks and dips, are left out.", "A reflectance is a flat surface's at normal incidence, and the colour is that of its mirror reflection in daylight. They and ε are means over polarisations. The film is free-standing and has that mean ε, and the sunlight is AM1.5G. The sphere is far smaller than the wavelength, and a value for a range is a mean over photon energy. The dip is the lowest clear local minimum from 390 to 750 nm, and its place is only rough.", "The lowest plasmon is taken as the first energy at which ε₁ rises through zero with an ε₂ under 2, or under 5 if that zero is sharp. The strongest peak of energy loss can lie far higher. Over 8 eV ε₁ often grazes zero, so the plasmon can be many eV wide, and another zero could have counted. Its energy hasn't been tested against measurement."], "structure": {"cell": {"a": 4.073, "c": 12.522}, "sites": [["Ba", "1a", 0, 0, 0], ["Ca", "2g", 0, 0, 0.344], ["Mg", "1d", 0.5, 0.5, 0.5], ["Mg", "2h", 0.5, 0.5, 0.1978]], "relaxed_in": "r²SCAN", "starting_structure": "a calculated one from the Alexandria database"}, "values": {"unscreened_plasma_energy_of_free_electrons_eV": 4.14, "least_unscreened_plasma_energy_over_polarisations_eV": 3.53, "polarisation_of_plasmon_and_onset": "across c", "lowest_plasmon_eV": 9.0, "interband_onset_eV": null, "reflectance_percent": {"450 nm": 57, "550 nm": 64, "633 nm": 59, "650 nm": 59}, "permittivity_at_633_nm": {"ε1": -6.5, "ε2": 12}, "dip_in_reflectance": {"wavelength_nm": 720, "reflectance_percent": 57}, "interband_ε2": {"0.5 eV": 67, "0.75 eV": 26, "1 eV": 13, "1.25 eV": 12, "1.5 eV": 11, "2 eV": 12, "3 eV": 5.2, "5 eV": 2.2}, "plasmonic_quality_−ε1/ε2_at_633_nm": 0.53, "colour_CIELAB": {"L*": 83, "a*": -5, "b*": 4, "C*": 7}, "sunlight_absorbed_by_an_opaque_piece_percent": 33, "daylight_through_a_10_nm_film_percent": 38, "width_of_hyperbolic_range_eV": 0.0, "absorption_of_a_small_sphere_in_water_um2_per_um3": {"400 to 700 nm": 34, "700 to 1350 nm": 8.4}, "mean_interband_ε2_from_800_to_2500_nm": 21}, "ground_state": {"method": "r²SCAN", "program": "dft", "energy_above_hull_meV_per_atom": 37, "magnetic_order": "none"}, "notes_on_the_results": {"notes": ["The free electrons' plasma energy is 4.14 eV (4.4 across c and 3.5 along c). The plasmon is given for light polarised across c, where the crystal conducts best. With the transitions between bands, the lowest plasmon lies at 9.00 eV, where that polarisation's ε₁ rises through zero and ε₂, with the free electrons' part, is 0.21.", "Up to 8 eV, the mean ε₂ of the transitions between bands has a local peak of 2.6 at 5.3 eV. For light polarised across c, the ε₂ of the transitions between bands is already over 1 at 0.3 eV, the lowest energy that is looked at, so no onset is given. A clear window, in which it stays under 1 just above the plasmon, is looked for only where the plasmon lies under 5 eV.", "At 633 nm, depending on the polarisation, it reflects 58% across c and 61% along c, a contrast of 4 points by the unrounded values.", "Between 0.5 and 5 eV, a small sphere of it in water absorbs with its most prominent peak at 4.23 eV, where its cross-section for each volume is 171 μm² per μm³ and ε is −2.7 + 2.2i for the polarisation that absorbs most. The sphere's plasmon needs ε₁ near −3.5 and a small ε₂."]}, "run_times": {"this_property": ["r²SCAN single point with independent-particle optics (6 atoms, 288 k-points, 103 bands, k·p interpolation between the k-points): 57 s on 4 vCPUs (AMD EPYC)."]}}